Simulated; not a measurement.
{"formula": "Sr2NiPt3Si4", "space_group": "P-4m2", "property": "orbital make-up of the electronic states", "method": {"name": "r²SCAN, with Löwdin's projections of the states", "program": "our DFT code", "known_error": "In our tests on 61 crystals, our DFT code and VASP agreed within 0.05 eV on a centre and 1 point on a share nine times in ten, but another choice of orbitals often changes a share by 10 to 60% of itself, and typically moves a centre by 0.1 eV, or by 0.3 for an early metal's d and 0.7 for a metal's p."}, "notes": ["Our DFT code projects the states on free atoms' orbitals, made orthogonal by Löwdin's method, and our own script averages over energy, so counts and shares are approximate.", "A shell's centre is the mean energy of the middle 80% of its filled states, over all its element's atoms, and its marks are the means around their 10% and 90% points. Its count includes its share of the bonds, so a formally empty shell has one too.", "Energies are from the Fermi level, and states are counted down to −12 eV, or −17 for Si 3p. A shell may have gaps between its marks, so its centre is a mean and needn't be a level. Weight in a distant band can pull a mark far out, and the centre too.", "Densities of states are of both spins, and are converged to about 5%, except beside narrow peaks and in dips. Those at the Fermi level are averaged over about 0.1 eV, so beside a steep edge they take in its tail.", "The rest of the states lies in shells that aren't named, such as most elements' outer s, or in no orbital, as between the atoms. Most metals' empty p shells aren't projected on, so their neighbours' counts and shares take in part of that weight.", "The empty d shell of Sr is projected on for the shares, and not for the counts.", "The d shell of Sr is wide enough to take in part of the neighbours' states, so its weight at the Fermi level can be too high.", "These states are calculated without spin–orbit coupling, which would split Pt 5d."], "values": {"filled_shells": {"Ni 3d": {"electrons_per_atom": 8.9, "centre_eV": -1.95, "lower_mark_eV": -3.1, "upper_mark_eV": -0.8}, "Pt 5d": {"electrons_per_atom": 9.0, "centre_eV": -4.25, "lower_mark_eV": -6.1, "upper_mark_eV": -2.1}, "Si 3p": {"electrons_per_atom": 3.0, "centre_eV": -3.64, "lower_mark_eV": -6.7, "upper_mark_eV": -0.5}}, "states_at_the_fermi_level_per_eV_per_atom": 0.46, "mean_states_per_eV_per_atom_in_ranges_from_the_fermi_level": {"−1.5 to 0 eV": 0.53, "−0.3 to 0 eV": 0.55, "0 to 0.3 eV": 0.41, "0 to 1.5 eV": 0.37}, "shares_at_the_fermi_level_percent": {"Si 3p": 37, "Sr 4d": 19, "Pt 5d": 17, "Ni 3d": 15, "the rest": 13}, "states_at_the_fermi_level_per_eV_per_atom_of_its_element": {"Sr 4d": 0.44, "Ni 3d": 0.68, "Pt 5d": 0.26, "Si 3p": 0.42}}, "structure": {"cell": {"a": 4.247, "c": 9.926}, "sites": [["Sr", "2g", 0, 0.5, 0.2501], ["Ni", "1a", 0, 0, 0], ["Pt", "1b", 0.5, 0.5, 0], ["Pt", "2g", 0, 0.5, 0.6241], ["Si", "1c", 0.5, 0.5, 0.5], ["Si", "1d", 0, 0, 0.5], ["Si", "2g", 0, 0.5, 0.8804]], "relaxed_in": "r²SCAN", "starting_structure": "a calculated one from the Alexandria database"}, "ground_state": {"method": "r²SCAN", "program": "our DFT code", "energy_above_hull_meV_per_atom": 52, "magnetic_order": "none"}, "notes_on_the_results": {"notes": ["Within 1.5 eV of the Fermi level the density of states, per eV and atom and averaged over about 0.1 eV, is highest (0.74) at −0.50 eV. Within 1.5 eV of the Fermi level it is lowest (0.32) at +1.30 eV."]}, "run_times": {"this_property": ["Our DFT code, r²SCAN single point with density of states, 2 runs (10 atoms, 324 k-points, 1,792-point k-mesh for the density of states): 34 to 35 s each on 16 vCPUs (AMD EPYC).", "Of these, the runs added for the analysis of the shells (methods run: r²SCAN) used 9.3 vCPU-minutes.", "Of these, the runs added for the analysis of the Fermi level (methods run: r²SCAN) used 9.1 vCPU-minutes.", "A calculation may also rest on runs that weren't added for it."]}}